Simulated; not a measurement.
{"formula": "ZrTi4Ru", "space_group": "C2/m", "property": "relaxed structure and formation energy", "method": {"name": "r²SCAN", "program": "dft", "known_error": "On alloys and other crystals with few anions or none in our tests, it missed measured formation enthalpies by 0.05 eV per atom and volumes by 1.5% on average. Its competing phases and elements may have used any of our builds. Put on one zero, their energies agreed within 0.13 meV per atom in nine of ten, but about one magnetic run in fifty ended in another state."}, "notes": ["A learned potential took the relaxation's first steps, and DFT finished it. No distortion of lower symmetry was looked for, except any that an order of spins or orbitals brings, so the crystal may be unstable against one.", "The hull is built from a list of measured and predicted phases of these elements, in the same method. Most of those were relaxed by a learned potential and then loosely by DFT, which in a few left the potential's cell as it was.", "In our tests the cohesive energies of 22 transition metals missed by 0.4 eV per atom on average, and a compound carries its elements' errors in proportion.", "The states at the Fermi level are averaged over about 0.1 eV.", "A label such as Ti1 counts that element's sites, in the structure's order.", "The formation energy is relative to ω-Zr (lower in r²SCAN than its usual form), ω-Ti (lower in r²SCAN than its usual form) and hcp Ru.", "Our list of phases has no other structure of this formula, so none was compared."], "values": {"formation_energy_eV_per_atom": -0.255, "energy_above_hull_meV_per_atom": 38, "cohesive_energy_eV_per_atom": 5.38, "band_gap_eV": 0.0, "states_at_fermi_level_per_eV_per_atom": 0.89, "unenhanced_sommerfeld_coefficient_mJ_per_K2_per_mol_of_atoms": 2.11, "density_g_per_cm3": 6.16, "volume_Å3_per_atom": 17.23, "magnetic_order": "none", "dimensions_of_bonding": 3, "is_polar": false, "nearest_neighbours_Å": {"Ti–Ru": 2.52, "Zr–Ru": 2.79}, "neighbours": {"Zr": "2 Ru at 2.79 Å and 12 Ti (6 at 2.95, 2 at 3.17 and 4 at 3.20 Å)", "Ti1": "1 Ru at 2.52 Å, 7 Ti at 2.66 to 3.11 Å and 3 Zr (2 at 2.95 and 1 at 3.17 Å)", "Ti2": "2 Ru at 2.74 Å, 8 Ti at 2.77 to 3.11 Å and 3 Zr (1 at 2.95 and 2 at 3.20 Å)", "Ru": "6 Ti (2 at 2.52 and 4 at 2.74 Å) and 2 Zr at 2.79 Å"}, "lowest_mixture_of_other_formulas": [{"formula": "Zr2Ti3Ru", "space_group": "R-3m", "share_of_atoms": 0.5, "formation_energy_eV_per_atom": -0.295, "structure_is_by_analogy": true}, {"formula": "Ti4Ru", "space_group": "R-3m", "share_of_atoms": 0.417, "formation_energy_eV_per_atom": -0.348, "structure_is_by_analogy": true}, {"formula": "Ti", "share_of_atoms": 0.083}], "energy_above_that_mixture_meV_per_atom": 38}, "structure": {"cell": {"a": 9.777, "b": 4.525, "c": 5.578, "beta": 123.09}, "sites": [["Zr", "2a", 0, 0, 0], ["Ti", "4i", 0.294, 0, 0.6499], ["Ti", "4i", 0.3473, 0, 0.1919], ["Ru", "2c", 0, 0, 0.5]], "relaxed_in": "r²SCAN", "before_relaxation": {"source": "a calculated one from the Alexandria database", "space_group": "C2/m", "cell": {"a": 9.793, "b": 4.539, "c": 5.596, "beta": 123.34}, "sites": [["Zr", "2a", 0, 0, 0], ["Ti", "4i", 0.2958, 0, 0.6501], ["Ti", "4i", 0.3471, 0, 0.1909], ["Ru", "2c", 0, 0, 0.5]]}}, "notes_on_the_results": {"notes": ["No lower state came from starting with parallel or opposed spins."]}, "run_times": {"relaxation_and_ground_state": ["The learned potential PET-MAD, first guess at the structure, which DFT may not use (6 atoms): 16 s on 4 vCPUs (AMD EPYC).", "r²SCAN single point, 17 runs (6 atoms): from 9 s (384 k-points, light settings) to 39 s (384 k-points, spin-polarised, light settings) on 4 vCPUs (AMD EPYC), summing to 5.9 min.", "r²SCAN single point, 4 runs (12 atoms, 192 k-points, spin-polarised, light settings): 9 to 19 s each on 16 vCPUs (AMD EPYC), summing to 53 s.", "r²SCAN relaxation (6 atoms, 384 k-points, 6 steps): 10 s on 16 vCPUs (AMD EPYC).", "r²SCAN single point with band energies (6 atoms, 480 k-points, bands at 578 k-points): 13 s on 16 vCPUs (AMD EPYC).", "Together these used 45 vCPU-minutes."]}}